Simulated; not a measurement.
{"formula": "Cs2Ag2PaTe4", "space_group": "C222", "property": "altermagnetism and spin splitting", "method": {"name": "r²SCAN+rVV10", "program": "dft", "known_error": "Its classing of a given order agreed with a second analysis for all 137 antiferromagnets in our tests, so it is as sure as the calculated order and structure."}, "notes": ["These values belong to the calculated collinear order, which may well not be the real one, and another order would have others.", "In the calculated order, spins are opposed in half of the Pa–Pa pairs at 6.71 Å and in all at 8.34 Å. The real crystal's pattern can be another.", "The values leave out spin–orbit coupling.", "The remaining notes are on the crystal's structure and ground state.", "Few compounds of Pa have been made, so a missing competing phase is likelier than usual.", "A partly filled 5f shell has several states in r²SCAN, and a calculation can end in one that is up to 0.1 eV per atom above the lowest, with another gap and another ranking of the magnetic orders.", "The moments on protactinium are the spins alone, without the orbital moment, which opposes the spin and is usually as large or larger. The real moments on protactinium, and their order, may be quite different, or they may vanish.", "With moments on an open 5f shell, the gap in r²SCAN+rVV10 was typically one to two thirds of HSE06's in our tests, both without spin–orbit coupling, which may narrow them.", "With spin–orbit coupling a gap in r²SCAN+rVV10 is usually too narrow, so it needn't be nearer the real one than the gap without.", "r²SCAN+rVV10 can choose the wrong magnetic order, or give one to a crystal that really has none."], "caution": "The crystal's structure or ground state is in some doubt; see the notes after the results.", "values": {"is_altermagnet": false, "largest_spin_moment_within_a_sphere_μB": 0.87}, "structure": {"cell": {"a": 6.707, "b": 15.269, "c": 6.711}, "sites": [["Cs", "4k", 0.25, 0.25, 0.258], ["Ag", "2a", 0, 0, 0], ["Ag", "2c", 0.5, 0, 0.5], ["Pa", "2b", 0, 0.5, 0], ["Te", "8l", 0.2439, 0.1066, 0.7447]], "relaxed_in": "r²SCAN+rVV10", "starting_structure": "a calculated one, made by putting other elements into a structure from the Materials Project or the Crystallography Open Database and relaxing it with the learned potential PET-OMat"}, "ground_state": {"method": "r²SCAN+rVV10", "program": "dft", "energy_above_hull_meV_per_atom": 132, "magnetic_order": "antiferromagnetic", "kind_of_order_is_decided_in_this_method": false}, "notes_on_the_results": {"notes": ["It isn't an altermagnet, since a translation takes one spin's atoms to the other's, which makes the two spins' bands the same at every k-point. None of the orders that were searched is one.", "The remaining notes are on the crystal's structure and ground state.", "The crystal lies 132 meV per atom above another structure of this formula, one from Alexandria in space group C2/m.", "The magnetic order is undecided, since the lowest states are too close to rank with confidence.", "The gap depends on the order: in r²SCAN+rVV10 and on the same k-points, another state, with a net moment of 1.0 μB per formula unit, has a gap that is 0.05 eV narrower.", "The ground state's band edges weren't searched for again with spin–orbit coupling, so its gap with that may be too wide."]}}